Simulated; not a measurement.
{"formula": "Ti3Mn2Rh", "space_group": "P4/mmm", "property": "plasma frequency and Fermi velocity", "method": {"name": "r²SCAN", "program": "The DFT code and BoltzTraP2 26.3.1", "known_error": "In our tests on 28 metals, its plasma frequencies missed the measured ones by 13% in the median and were mostly too high, most of all in the magnets Fe and FeSn, at 1.7 and 2.6 times the measured."}, "notes": ["BoltzTraP2 interpolated the bands from 576 irreducible k-points. The sums over the Fermi surface are at 300 K, without spin–orbit coupling. The plasma frequency is Drude's, unscreened. All electrons are taken to have one mean free path λ, which isn't calculated. Correlations that make electrons heavier are left out.", "These are the figures of the magnetic order that is given, and can change much with that order.", "The remaining notes are on the crystal's structure and ground state.", "r²SCAN can give a metal moments that are too large, or that the real one lacks, and can choose the wrong order."], "values": {"plasma_frequency_eV": 3.89, "rms_fermi_velocity_1e5_m_per_s": 4.22, "resistivity_times_mean_free_path_1e-16_ohm_m2": 15.2, "lowest_plasma_frequency_eV": 3.19, "highest_plasma_frequency_eV": 4.2, "resistivity_times_mean_free_path_along_best_axis_1e-16_ohm_m2": 12.7, "resistivity_times_mean_free_path_along_worst_axis_1e-16_ohm_m2": 24.5, "spin_polarisation_of_current_percent": -19}, "structure": {"cell": {"a": 3.006, "c": 9.074}, "sites": [["Ti", "1a", 0, 0, 0], ["Ti", "2g", 0, 0, 0.3214], ["Mn", "2h", 0.5, 0.5, 0.166], ["Rh", "1d", 0.5, 0.5, 0.5]], "relaxed_in": "r²SCAN", "starting_structure": "a calculated one from the Open Quantum Materials Database"}, "ground_state": {"method": "r²SCAN", "program": "dft", "energy_above_hull_meV_per_atom": 11, "magnetic_order": "ferrimagnetic"}, "notes_on_the_results": {"notes": ["The plasma frequency is 4.20 eV in the ab plane and 3.19 along c, with a root mean square of 3.89.", "The resistivity times λ is 12.7 × 10⁻¹⁶ Ω m² in the ab plane and 24.5 along c, with a harmonic mean of 15.2.", "The mean plasma frequency is 2.48 eV for the majority spin and 3.00 eV for the minority spin, which add in squares. In these sums the two spins have 0.08 and 0.36 states per eV and atom, with root-mean-square velocities of 6.28 and 3.60 × 10⁵ m/s. With one relaxation time, the current's spin polarisation is 19%, in favour of the minority spin."]}, "run_times": {"this_property": ["r²SCAN single point with band energies (6 atoms, 1,024 k-points, bands at 98 k-points, spin-polarised): 30 s on 4 vCPUs (AMD EPYC).", "r²SCAN single point with band energies, 4 runs (6 atoms, 1,024 k-points, spin-polarised): from 13 s (bands at 320 k-points) to 19 s (bands at 576 k-points) on 16 vCPUs (AMD EPYC), summing to 70 s.", "BoltzTraP2, band interpolation and Boltzmann transport, 3 runs (6 atoms): from 6 s (12 bands, 98 irreducible k-points) to 9 s (14 bands, 576 irreducible k-points) on 4 vCPUs (AMD EPYC), summing to 22 s.", "Together these used 22 vCPU-minutes."]}}